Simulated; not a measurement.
{"formula": "Bi12TiO20", "space_group": "I23", "property": "core-level shift in X-ray photoemission", "of": {"line": "Bi 4f", "reference": "bismuth, in space group 166"}, "method": {"name": "r²SCAN without spin–orbit coupling, with a core electron taken out of one atom in a supercell of 33 atoms, and the valence electrons relaxed (ΔSCF). Our own script subtracts the reference crystal's result", "program": "VASP 6.6.1, with our DFT code and pydefect 0.10.1 for a charged supercell's images", "known_error": "In our tests on 16 lines of oxides with a gap, 11 shifts were 0.4 to 1.5 eV above the measured ones, by 1.1 on average, and the others, which were Ti's and those of the narrow-gap Bi₂O₂Se, were up to 0.8 below them."}, "notes": ["The hole leaves the supercell charged. The screening part includes a correction of +0.45 eV for its periodic images, with the electrons' permittivity of 5.7 that our DFT code gives in r²SCAN.", "Counted from the valence band's top, as the known error's measurements of such crystals are too, a shift tells as much of that top as of the atom's charge. Counted from the Fermi level, as most spectra are, the line would lie higher by up to that top's real distance from the conduction band. The top is r²SCAN's, whose error differs between kinds of state, so a small shift between two crystals with unlike tops may be the functional's.", "A positive shift is a higher binding energy than the reference's. The initial-state part is from the level's depth in the ground state, and the screening part is positive where the hole is screened less well than in the reference. Satellites, vibrations and surfaces are left out.", "The level's depth is from the crystal's own cell, and the screening part from two runs of the supercell with the same settings, with the hole and without. There the hole's atom is a species of its own, and the others may have softer PAW files.", "The reference was calculated at its measured structure.", "The remaining notes are on the crystal's structure and ground state.", "With spin–orbit coupling a gap in r²SCAN is usually too narrow, so it needn't be nearer the real one than the gap without."], "caution": "Some of these results are doubtful; see the notes after them.", "structure": {"cell": {"a": 10.217}, "sites": [["Bi", "24f", 0.0159, 0.1769, 0.3189], ["Ti", "2a", 0, 0, 0], ["O", "8c", 0.1932, 0.1932, 0.1932], ["O", "8c", 0.3967, 0.3967, 0.3967], ["O", "24f", 0.0125, 0.3667, 0.7478]], "relaxed_in": "r²SCAN", "starting_structure": "a calculated one from the Materials Project"}, "values": {"binding_energy_from_the_valence_band_top_eV": 157.09, "binding_energy_shift_eV": 0.09, "initial_state_part_eV": -1.12, "screening_part_eV": 1.2, "counted_from": "the valence band's top", "reference_counted_from": "the Fermi level"}, "ground_state": {"method": "r²SCAN", "program": "our DFT code", "energy_above_hull_meV_per_atom": 0, "magnetic_order": "none"}, "notes_on_the_results": {"notes": ["In the supercell of the reference, bismuth, the hole raises the Fermi level by 0.3 eV, so these energies may all be too low by up to that much.", "The remaining notes are on the crystal's structure and ground state.", "The ground state's band edges weren't searched for again with spin–orbit coupling, so its gap with that may be too wide.", "Without spin–orbit coupling, a wide gap in r²SCAN of an oxide of Bi is typically within about 10% of the measured edge of absorption."]}, "run_times": {"this_property": ["Our DFT code, r²SCAN DFPT permittivity and Born charges with their ground state (33 atoms, 32 k-points, 160-point k-mesh for the field's response in a reduced basis): 24 min on 16 vCPUs (Intel Xeon).", "pydefect, image-charge correction: 2 s on 4 vCPUs (AMD EPYC).", "Its runs, timed or not, include those on its reference."]}}